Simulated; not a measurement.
{"formula": "Tl3Au2Br7", "space_group": "I4/mmm", "property": "electric field gradients and quadrupole couplings", "method": {"name": "r²SCAN+rVV10", "program": "dft", "known_error": "In our tests on 74 crystals, 83 quadrupole couplings of various elements lay typically 10% from the measured ones, and within 25% four times in five, though small ones can be far off."}, "notes": ["Spin–orbit coupling is left out, which can move the gradients at and beside Tl and Au. In our tests it moved some heavy elements' by next to nothing, and Bi's in Bi₂Se₃ by over half."], "caution": "Some of these results are doubtful; see the notes after them.", "structure": {"cell": {"a": 5.308, "c": 26.249}, "sites": [["Tl", "2a", 0, 0, 0], ["Tl", "4e", 0, 0, 0.1783], ["Au", "4e", 0, 0, 0.3998], ["Br", "2b", 0, 0, 0.5], ["Br", "4e", 0, 0, 0.299], ["Br", "8g", 0, 0.5, 0.0949]], "relaxed_in": "r²SCAN+rVV10", "starting_structure": "a calculated one from the Alexandria database"}, "values": {"sites": null}, "ground_state": {"method": "r²SCAN+rVV10", "program": "dft", "energy_above_hull_meV_per_atom": 44, "magnetic_order": "none"}, "notes_on_the_results": {"notes": ["The gradients are for atoms at rest. Vzz is the tensor's principal value of largest size, in 10²¹ V/m², and η its asymmetry. C_Q is the size of eQVzz/h, for ¹⁹⁷Au, which has spin 3/2 and Q = +547 mb (Stone, IAEA, INDC(NDS)-0833, 2021). A site's number counts its element's sites in the structure's order. None is given as a value, since a gradient at Au didn't settle.", "The gradient at Au didn't settle, since its Vzz of about −4.23 changes by 1.48 on a coarser mesh of k-points.", "Vzz at other sites: Tl1 −0.72, Tl2 −8.46, Br1 +59.6, Br2 +29.8, Br3 +44.5.", "At another element's site that isn't called unsure, a coarser mesh of k-points may change the gradient by up to a quarter, or by 0.04 × 10²¹ V/m² where it is small.", "The remaining notes are on the crystal's structure and ground state.", "In our runs, under 1% of the halogen-rich crystals that began from a measured structure were metals without moments. So the real crystal may distort, split its valences or take moments, and have a gap, though HSE06 seldom opened one in such a metal's own structure."]}, "run_times": {"this_property": ["r²SCAN+rVV10 single point with electric field gradients, 2 runs (12 atoms, 800 eV cutoff): 51 s (256 k-points) and 66 s (576 k-points) on 16 vCPUs (Intel Xeon)."]}}